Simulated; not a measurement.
{"formula": "BaCaZnP2", "space_group": "Cmc2_1", "property": "point defect", "of": {"defect": "Li on Zn's site"}, "method": {"name": "HSE06 supercell at one k-point, with the atoms held where r²SCAN+rVV10 left them after a search in PBEsol, and corrected for its size", "program": "VASP 6.6.1, with our DFT code for the band gap and the permittivities, and pydefect 0.10.1 for the correction"}, "notes": ["Charges from +1 to −1 were calculated, in a supercell of 50 atoms whose images lie 10.9 Å apart. There, at one mean-value k-point, away from Γ, VASP relaxed ten defect structures with PBEsol, and then, with r²SCAN+rVV10, the best at each charge that the defect held. A relaxation stops, often at its first step in the second functional, once it is predicted to gain under 4 meV more in the first or 8 meV in the second, and that gain is counted. One that runs out of steps may have up to 50 meV left. The size correction (after Kumagai and Oba) uses a static permittivity of 15.6 to 18.4 by axis.", "Only the nearest neighbours are listed, so longer bonds may be left out.", "A shallow level's depth isn't the hybrid's own, since the model takes its mass and permittivity from the study in r²SCAN."], "caution": "Some of these results are doubtful; see the notes after them.", "structure": {"cell": {"a": 4.205, "b": 16.826, "c": 6.932}, "sites": [["Ba", "4a", 0, 0.2021, 0], ["Ca", "4a", 0, 0.0251, 0.2988], ["Zn", "4a", 0, 0.4114, 0.1404], ["P", "4a", 0, 0.1563, 0.5543], ["P", "4a", 0, 0.446, 0.5078]], "relaxed_in": "r²SCAN+rVV10", "starting_structure": "a calculated one from the Open Quantum Materials Database"}, "values": {"host_band_gap_eV": 1.19, "stable_charges": [0, -1], "transition_levels": [{"charges": "0/-1", "above_valence_band_eV": 0.03, "below_conduction_band_eV": 1.17, "kind": "shallow acceptor"}]}, "ground_state": {"method": "r²SCAN+rVV10", "program": "our DFT code", "energy_above_hull_meV_per_atom": 0, "magnetic_order": "none"}, "notes_on_the_results": {"notes": ["VASP then ran HSE06 on two of the defect's structures and on the perfect cell, with the atoms held. Those are the states that were stable in r²SCAN or might become so, and the hybrid hasn't tested any other charge. The valence-band top is the perfect cell's highest level, moved by r²SCAN's step from its k-point to the true top, and the gap of 1.2 eV is HSE06's by our DFT code.", "As the Fermi level rises through the gap, the defect's charge goes from 0 to −1. (0/−1) is shallow: no deeper state of its hole was found, and a hydrogen-like model with a calculated band mass of 0.6 free-electron masses binds it by roughly 0.028 eV. No positive state was found to be stable in the gap.", "Counting from the valence-band top, the study from r²SCAN+rVV10's energies, in the same gap, has (0/−1) shallow, about 0.028 eV from the valence-band top by a hydrogen-like model.", "At a charge of −1, it has 4 P at 2.53 to 2.72 Å and 2 Ca at 3.03 Å, where Zn had 4 P at 2.46 to 2.61 Å and 2 Ca at 3.05 Å.", "In HSE06 some of the charge is in a band at a charge of 0, so that state is left out.", "These further numbers aren't settled. A state at a charge of 0 isn't counted, since some of the charge is in a band. If it is counted, then by HSE06's own states, at 0 and −1, (0/−1) lies 0.11 eV above the valence-band top. The energy of so spread a hole depends on the cell. At its one k-point, the perfect crystal's highest filled level lies 0.11 eV below the valence-band top, and the hole gains up to 0.11 eV by exchange with itself.", "The remaining notes are on the crystal's structure and ground state.", "At its size, the gap in r²SCAN+rVV10 is typically 20 to 40% too narrow, by our tests, and can be under half the real one."], "on_the_method": {"known_error": "Only two deep acceptors' levels were checked, which were 0.06 and 0.13 eV deeper than measured."}}, "run_times": {"this_property": ["Our DFT code, r²SCAN single point, 2 runs (10 atoms): 11 s (48 k-points) and 21 s (162 k-points) on 4 vCPUs (AMD EPYC).", "Our DFT code, r²SCAN single point with band energies (10 atoms, 135 k-points, bands at 99 k-points): 15 s on 16 vCPUs (AMD EPYC).", "Our DFT code, r²SCAN single point with band energies (10 atoms, 135 k-points, bands at 8 k-points): 18 s on 4 vCPUs (AMD EPYC).", "Our DFT code, HSE06 single point (10 atoms, 80 k-points): 99 s on 16 vCPUs (AMD EPYC).", "Our DFT code, r²SCAN single point with band energies (10 atoms, 135 k-points, bands at 4 k-points): 17 s on 4 vCPUs (AMD EPYC).", "Our DFT code, r²SCAN DFPT Γ-point phonons, permittivity and Born charges with their ground state (10 atoms, 135 k-points, further k-points of its own for the field's response): 72 s on 16 vCPUs (AMD EPYC).", "pydefect, finite-size charge corrections, 10 runs: 1 to 2 s each on 4 vCPUs (AMD EPYC), summing to 15 s.", "Its runs, timed or not, include those on the perfect crystal, and the semilocal search for the defect's structures."]}}